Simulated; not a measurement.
{"material": "amorphous Ge₂₈Si₁₀Se₆₂", "family": "selector and phase-change alloys", "design": {"base": "Se", "second": "Ge", "second_percent": 28, "third": "Si", "third_percent": 10, "fourth": null, "fourth_percent": 0}, "nominal_atomic_percent": {"Ge": 28.0, "Se": 62.0, "Si": 10.0}, "method": "One cell of this glass, which learned potentials quenched from the melt and DFT then relaxed. One cell's values scatter about the glass's. The melts were cooled under a load, which was chosen to bring six trial glasses near their measured densities. So fast a quench leaves more disorder than a real glass has, and the composition may really crystallise or unmix. VASP then calculated the cells in r²SCAN+rVV10 at one k-point, without spin. A cell counts as relaxed if no force is over 0.15 eV/Å. A learned potential proposes how the ions follow a strain or a field, and directions in which it slides are pinned. That can leave one cell's modulus a fifth too high. The moduli are Voigt's averages, an upper bound. Neighbours are counted within 0.4 Å of the sum of their covalent radii but not across four-membered rings, and their means are over the atoms. The mean bond length averages each kind of bond's median. The formation energy is from the elements' crystals and molecules, whose runs had their own cutoff and k-meshes, with no correction. The electrons' responses are plain r²SCAN's. The spectrum is of independent electrons on a finer mesh, with the empty bands raised by HSE06's shift. Tauc's line is fitted where α is 100,000 to 400,000 per cm. The index is at 1550 nm, from that spectrum alone. The index leaves out the defects' absorption, below the Tauc gap or under 0.25 eV in r²SCAN. A nearly gapless cell's index can be a fifth from the others'.", "check_against_measurements": {"summary": "Against measurements on chalcogenide films and glasses, this method's mean error, and its root-mean-square error in a change, were: density 3% low and 4% (32 cases, and 1 with no value); Young's modulus 14% low and 20% (32 cases); index 7% high and 11% (18 cases); dielectric constant κ 4% high and 24% (8 cases, and 2 with no value); Tauc gap 22% low and 29% (27 cases). Over amorphous materials of all sorts, they were 1% high and 2% for 50 bond lengths, and 1% high and 13% for 53 coordination numbers. Between like materials the Tauc gap did no better than predicting no change. There were too few cases to judge dielectric constant κ. No formation energy or thermal conductivity was compared.", "properties": {"density": {"bar": "met", "least_change_taken_as_resolved": "10%"}, "Young's modulus": {"bar": "missed, with an error in a change of 20%, against a bar of 13% and 44% for predicting no change", "least_change_taken_as_resolved": "22%"}, "refractive index": {"bar": "missed, with an error in a change of 11%, against a bar of 3.5% and 22% for predicting no change", "least_change_taken_as_resolved": "13%"}, "mean bond length": {"bar": "missed, with an error in a change of 2.7% among films, against a bar of 2% and 22% for predicting no change", "least_change_taken_as_resolved": "4%"}, "mean coordination number": {"bar": "missed, with an error in a change of 13% (15% among films), against a bar of 10% and 69% for predicting no change", "least_change_taken_as_resolved": "17%"}}, "failed": {"Tauc gap, between like materials": "an error in a change of 29%, against a bar of 9% and 24% for predicting no change"}}, "atoms_in_the_cell": {"Ge": 28, "Se": 62, "Si": 10}, "density_g_per_cm3": 4.085, "youngs_modulus_gpa": 17.085, "mean_coordination": 2.72, "mean_bond_length_angstrom": 2.37, "formation_energy_ev_per_atom": -0.247, "bulk_modulus_gpa": 14.524, "shear_modulus_gpa": 6.551, "failures": [], "structure_from_the_learned_potential": {"cubic_cell_side_angstrom": 14.22, "positions_angstrom": {"Ge": [[3.466, 8.709, 1.366], [7.633, 6.513, 4.691], [10.876, 13.844, 0.079], [0.621, 10.921, 8.555], [7.672, 5.485, 0.169], [9.008, 9.784, 4.025], [13.96, 6.783, 0.501], [12.688, 0.413, 3.822], [8.168, 1.772, 0.04], [8.461, 3.097, 3.359], [2.258, 1.562, 1.647], [5.262, 1.925, 1.908], [3.324, 1.146, 11.543], [7.415, 4.11, 7.152], [12.225, 11.306, 10.322], [7.149, 9.397, 2.323], [10.228, 8.514, 13.575], [3.239, 1.697, 6.522], [12.675, 4.934, 11.877], [6.931, 8.104, 12.556], [0.423, 6.283, 9.989], [1.809, 8.18, 12.843], [10.34, 9.945, 11.369], [14.209, 13.557, 13.44], [10.307, 13.427, 8.304], [11.537, 11.706, 2.104], [10.582, 1.897, 5.937], [7.894, 2.839, 10.807]], "Se": [[5.965, 5.845, 6.17], [0.446, 11.171, 11.018], [1.368, 9.9, 1.862], [11.058, 5.037, 7.879], [11.658, 11.6, 13.903], [12.426, 6.912, 10.597], [0.672, 4.36, 11.347], [13.512, 12.453, 3.08], [12.621, 10.246, 8.182], [0.672, 0.842, 11.369], [11.907, 13.622, 10.185], [11.595, 13.884, 6.12], [9.143, 11.66, 5.444], [13.531, 6.833, 2.811], [8.498, 1.219, 4.711], [5.762, 9.616, 5.702], [9.047, 8.116, 5.688], [3.757, 0.881, 3.393], [2.693, 7.796, 4.584], [0.585, 6.011, 7.652], [13.119, 4.179, 5.0], [3.776, 2.838, 0.317], [13.898, 9.483, 5.197], [3.065, 2.465, 9.203], [2.569, 11.668, 4.8], [3.404, 9.787, 13.288], [12.725, 1.043, 0.242], [9.533, 9.068, 9.212], [8.658, 11.666, 11.452], [13.737, 8.705, 13.368], [5.226, 10.89, 2.2], [9.779, 2.869, 1.367], [3.584, 12.953, 10.895], [9.6, 1.713, 8.43], [11.005, 9.497, 2.801], [6.407, 7.197, 2.727], [7.916, 9.766, 14.192], [13.379, 2.446, 8.362], [9.296, 0.43, 12.695], [1.983, 13.707, 0.634], [5.85, 13.104, 5.179], [2.607, 3.864, 5.546], [9.856, 13.37, 2.199], [6.806, 11.969, 8.471], [9.448, 5.023, 4.296], [6.742, 0.27, 1.164], [6.259, 0.966, 10.477], [2.392, 9.504, 7.874], [12.287, 5.171, 14.195], [8.888, 6.746, 12.283], [6.0, 9.133, 10.627], [5.522, 6.571, 13.538], [5.855, 2.058, 6.873], [0.598, 3.145, 2.263], [6.856, 3.413, 13.137], [1.007, 13.205, 8.092], [2.216, 7.71, 10.57], [6.317, 4.453, 9.523], [0.675, 0.75, 5.04], [6.287, 3.852, 2.787], [2.042, 6.306, 0.117], [11.115, 3.238, 11.346]], "Si": [[1.464, 13.228, 10.321], [13.185, 4.436, 7.258], [7.006, 11.467, 6.267], [7.776, 10.363, 9.823], [4.757, 11.251, 4.464], [1.897, 9.646, 5.662], [0.805, 2.941, 4.553], [11.323, 3.108, 9.066], [5.309, 2.426, 9.045], [0.768, 8.465, 3.452]]}}, "structure_relaxed_by_dft": {"cubic_cell_side_angstrom": 14.311, "positions_angstrom": {"Ge": [[3.43, 8.749, 1.43], [7.788, 6.533, 4.687], [10.938, 13.961, 0.066], [0.586, 10.928, 8.597], [7.779, 5.509, 0.193], [9.064, 9.902, 4.081], [13.995, 6.853, 0.476], [12.758, 0.483, 3.959], [8.209, 1.79, 14.306], [8.549, 3.159, 3.316], [2.278, 1.6, 1.658], [5.296, 1.947, 1.908], [3.285, 1.129, 11.618], [7.502, 3.979, 7.113], [12.29, 11.334, 10.382], [7.219, 9.486, 2.388], [10.316, 8.593, 13.727], [3.252, 1.676, 6.62], [12.709, 5.002, 11.934], [6.999, 8.201, 12.744], [0.412, 6.344, 10.062], [1.821, 8.216, 12.932], [10.441, 9.971, 11.471], [14.293, 13.621, 13.466], [10.356, 13.517, 8.333], [11.62, 11.86, 2.161], [10.688, 1.906, 5.931], [7.979, 2.808, 10.86]], "Se": [[6.125, 5.785, 6.142], [0.439, 11.216, 11.052], [1.335, 9.982, 1.866], [11.143, 5.05, 7.862], [11.686, 11.695, 14.035], [12.486, 6.963, 10.619], [0.623, 4.414, 11.426], [13.601, 12.636, 3.114], [12.663, 10.242, 8.248], [0.647, 0.803, 11.381], [11.936, 13.652, 10.254], [11.617, 13.921, 6.154], [9.171, 11.709, 5.604], [13.559, 6.936, 2.795], [8.503, 1.347, 4.76], [5.81, 9.616, 5.684], [9.135, 8.182, 5.701], [3.797, 0.871, 3.388], [2.632, 7.835, 4.587], [0.598, 6.045, 7.722], [13.309, 4.284, 5.041], [3.801, 2.948, 0.38], [13.965, 9.575, 5.233], [3.107, 2.511, 9.307], [2.583, 11.708, 4.834], [3.436, 9.807, 13.432], [12.817, 1.051, 0.102], [9.591, 9.121, 9.297], [8.741, 11.698, 11.559], [13.836, 8.78, 13.426], [5.237, 10.924, 2.234], [9.863, 2.821, 1.336], [3.589, 13.06, 10.871], [9.704, 1.709, 8.468], [11.101, 9.648, 2.902], [6.556, 7.246, 2.745], [8.011, 9.892, 0.043], [13.463, 2.476, 8.412], [9.34, 0.42, 12.763], [1.966, 13.867, 0.566], [5.87, 13.124, 5.242], [2.707, 3.844, 5.579], [9.961, 13.55, 2.242], [6.74, 11.916, 8.561], [9.611, 5.098, 4.166], [6.772, 0.298, 1.13], [6.303, 0.951, 10.581], [2.371, 9.515, 7.912], [12.295, 5.262, 14.258], [8.958, 6.861, 12.399], [6.053, 9.221, 10.816], [5.606, 6.641, 13.723], [5.866, 1.963, 6.967], [0.604, 3.16, 2.314], [6.931, 3.475, 13.184], [0.987, 13.215, 8.095], [2.213, 7.77, 10.648], [6.433, 4.419, 9.529], [0.687, 0.799, 5.129], [6.37, 3.9, 2.704], [1.986, 6.338, 0.124], [11.131, 3.319, 11.372]], "Si": [[1.452, 13.288, 10.325], [13.297, 4.473, 7.302], [7.01, 11.477, 6.347], [7.833, 10.407, 9.941], [4.778, 11.278, 4.499], [1.883, 9.693, 5.698], [0.86, 2.981, 4.604], [11.401, 3.147, 9.1], [5.354, 2.411, 9.144], [0.709, 8.558, 3.459]]}}, "run_times": ["melt and quench on a learned NEP in LAMMPS, and an anneal on PET-MAD-S 1.6, 6 runs (100 atoms): 1,130 to 1,164 s each on 4 vCPUs (AMD EPYC).", "r²SCAN+rVV10 relaxation in VASP, 6 runs (100 atoms): 545 to 2,045 s each on 16 vCPUs (AMD EPYC, Intel Xeon).", "r²SCAN response to a field in VASP, 4 runs (100 atoms): 1,710 to 2,395 s each on 16 vCPUs (AMD EPYC).", "r²SCAN+rVV10 force constants in VASP, 4 runs (100 atoms): 532 to 574 s each on 16 vCPUs (AMD EPYC, Intel Xeon).", "r²SCAN+rVV10 elastic constants in VASP, 6 runs (100 atoms): 756 to 1,268 s each on 16 vCPUs (AMD EPYC, Intel Xeon).", "HSE06 levels in VASP, 4 runs (100 atoms): 161 to 268 s each on 16 vCPUs (AMD EPYC, Intel Xeon).", "r²SCAN optical spectrum in VASP, 4 runs (100 atoms): 432 to 585 s each on 16 vCPUs (AMD EPYC, Intel Xeon)."]}